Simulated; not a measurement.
{"title": "The binding of Si–Cl pairs in Cu", "host": {"structure": "face-centred cubic", "space_group": "Fm-3m (225)", "sites_in_the_supercell": 108, "its_shortest_side_Å": 10.7}, "method": "Plane-wave PAW DFT in VASP 6.6.1, at 0 K and with no zero-point energy, in one periodic supercell of the ideal crystal. The learned potential PET-MAD proposed starts, and r²SCAN relaxed them. PBEsol and RPBE are single points on those structures, scaled to each one's own volume, and might themselves prefer others. All three share r²SCAN's corrections for a denser k-mesh and for elastic images. Relaxations were at a fixed lattice, at 420 eV on a 2×2×2 shifted mesh. The pairs' began shaken, and any symmetry that they nearly ended with was then made exact. The guests' values are from final single points at 500 eV, on a 4×4×4 shifted mesh, with Gaussian smearing of 0.2 eV extrapolated to none. The denser mesh is 6×6×6 shifted, with r²SCAN's density held, so VASP warns of its stress and forces, which aren't used. The potential relaxed 16 placings of the pair, and r²SCAN 3 of those: the nearest few, and the potential's lowest. So a lower form, or a bound one further apart, can have been missed. Sites are compared without the correction for images, with a replaced atom going to the bulk. No run with a guest had spin.", "definitions": "A binding energy is the total energy of the two lone guests' cells, less that of the pair's cell and the perfect one, so it's positive where they attract. It's corrected for each cell's elastic energy with its periodic images, by point dipoles in an anisotropic continuum, from r²SCAN's stresses and stiffness in all three methods. Each guest is on the site that r²SCAN found lowest for it alone, of those listed as tried, and may shift in a pair. Only the lowest place of each sort is given, and another, such as a second kind of void, can lie within 0.03 eV. The host lacks only the atoms that the guests replace. No further vacancy, antisite or third guest takes part, and nothing precipitates, though any of those may lie far lower. Spins are collinear, with no spin–orbit coupling. A relaxation volume is that by which the free crystal would swell, and a moment is that in the atom's own sphere. A guest's neighbours are the host's atoms up to 0.35 Å beyond its nearest. A lone guest's offset of under 0.1 Å from its site may only be left from a shaken start.", "lab_check": "Pairs of two substitutional guests narrowly missed one of our marks against measurements. For five first-neighbour pairs of In in Cu and Ag, measured by perturbed angular correlation (tabulated by Baumvol et al., Phys. Rev. B 22, 5115), r²SCAN's mean error is 0.032 eV, or 29% of their mean binding, where the mark was 30%. But its mean error in their differences is 78% of the mean difference, where the mark was 70%. The sign is right in those five, and in five of six others of In in Ag (measured by Sternik and Królas). The sixth, In–Mn, attracts in the lab, while r²SCAN finds next to no binding. No other host, and no non-metal guest, was checked.", "known_errors": "The cell's size is probably the largest error. Going from 108 to 256 atoms moved r²SCAN's binding energy of the closest pair by 0.004 eV (2%) for Al–Al in Cu and 0.005 (10%) for Cu–Cu in Al, but by 0.08 (48%) for Ti–O in Al, whose greatest fell by 0.06 (60%). So one of under about 0.1 eV may be the cell's, even where the methods agree. Relaxing at the coarser settings can leave 0.02 eV, which is 20% of a weak binding of 0.1 eV. In five cases, denser meshes moved r²SCAN's by up to 0.024 eV (at most 14% of a case's largest), and the other two methods', with the shared correction, by up to 0.04 (at most 42%). In two, a higher cutoff with harder datasets moved them by up to 0.008 eV (5%). Those tests moved a lone guest's relaxation volume by up to 1.3 Å³ (20%). A harder search with the same potential, from another seed, found no lower pair in 6 of 6 cases. All these tests were in Al or Cu, but for one of the self-consistent mesh in Mo. Halving the smearing moves a binding energy by 0.005 eV on average (5% of a weak one), and by up to 0.025. No second code has repeated these values.", "host's_volume_per_atom_Å³": {"r²SCAN": 11.39, "PBEsol": 11.31, "RPBE": 12.41}, "lone_guests_in_r²SCAN": {"Si": {"site": "in place of Cu", "neighbours_Å": "12 Cu at 2.52", "off_its_site_Å": 0.0, "Bader_charge": 0.11, "principal_elastic_dipoles_eV": [0.8, 0.8, 0.8]}, "Cl": {"site": "in place of Cu", "other_sites_tried_eV_above_it": {"between the sites": 2.42}, "neighbours_Å": "2 Cu at 2.59, 3 Cu at 2.60, 2 Cu at 2.62, 2 Cu at 2.63, 1 Cu at 2.64, 2 Cu at 2.65", "off_its_site_Å": 0.04, "Bader_charge": -0.61, "relaxation_volume_Å³": 8.8, "principal_elastic_dipoles_eV": [8.9, 9.0, 9.0]}}, "pairs": [{"distance_Å": 3.09, "binding_energy_eV": {"r²SCAN": -0.054, "PBEsol": -0.062, "RPBE": -0.031}, "of_which_the_corrections_eV": {"for_images": 0.008, "to_the_densest_mesh": 0.004}, "r²SCAN": {"their_sites'_distance_Å": 2.53, "shared_neighbours": 0, "host's_largest_move_Å": 0.18, "Si": {"neighbours_Å": "1 Cu at 2.41, 4 Cu at 2.47, 2 Cu at 2.51, 4 Cu at 2.60", "off_its_site_Å": 0.16, "Bader_charge": 0.09}, "Cl": {"neighbours_Å": "1 Cu at 2.30, 4 Cu at 2.46", "off_its_site_Å": 0.41, "Bader_charge": -0.61}}}, {"distance_Å": 3.75, "binding_energy_eV": {"r²SCAN": 0.078, "PBEsol": 0.057, "RPBE": 0.074}, "of_which_the_corrections_eV": {"for_images": 0.002, "to_the_densest_mesh": -0.008}, "r²SCAN": {"their_sites'_distance_Å": 3.57, "shared_neighbours": 4, "host's_largest_move_Å": 0.11, "Si": {"neighbours_Å": "4 Cu at 2.51, 4 Cu at 2.52, 4 Cu at 2.54", "off_its_site_Å": 0.01, "Bader_charge": 0.07}, "Cl": {"neighbours_Å": "4 Cu at 2.50, 4 Cu at 2.62, 4 Cu at 2.75", "off_its_site_Å": 0.19, "Bader_charge": -0.61}}}, {"distance_Å": 4.53, "binding_energy_eV": {"r²SCAN": -0.047, "PBEsol": -0.04, "RPBE": -0.023}, "of_which_the_corrections_eV": {"for_images": 0.002, "to_the_densest_mesh": -0.01}, "r²SCAN": {"their_sites'_distance_Å": 4.37, "shared_neighbours": 2, "host's_largest_move_Å": 0.11, "Si": {"neighbours_Å": "2 Cu at 2.49, 2 Cu at 2.50, 3 Cu at 2.51, 2 Cu at 2.52, 1 Cu at 2.53, 2 Cu at 2.54", "off_its_site_Å": 0.02, "Bader_charge": 0.12}, "Cl": {"neighbours_Å": "3 Cu at 2.52, 2 Cu at 2.61, 2 Cu at 2.62, 2 Cu at 2.63, 3 Cu at 2.73", "off_its_site_Å": 0.14, "Bader_charge": -0.61}}}], "greatest_binding_energy_of_these_eV": {"r²SCAN": 0.078, "PBEsol": 0.057, "RPBE": 0.074}, "the_methods'_agreement": {"the_closest_form": "repels in r²SCAN, PBEsol and RPBE", "each_method's_lowest_form": "attracts in r²SCAN, PBEsol and RPBE", "methods_that_prefer_another_form_than_r²SCAN's_by_over_0.02_eV": "none"}, "pairing_constant": {"about": "The number of pairs over the product of the lone guests' numbers, all three counted per host atom, in a dilute solution at equilibrium. It's summed over the listed forms that bind, each by its number of orientations, and has no vibrational or magnetic entropy, so it's good only to an order of magnitude at best. It's less sure where a lone guest rattles on its site, as F does in Cu, whose 24 orientations could as well count as one. The guests may not move fast enough to reach it.", "log10_at_100_°C": {"r²SCAN": 1.8, "PBEsol": 1.5, "RPBE": 1.8}, "log10_at_400_°C": {"r²SCAN": 1.4, "PBEsol": 1.2, "RPBE": 1.3}}, "atoms_near_r²SCAN's_lowest_pair_Å": "Si 0.00 0.00 0.00; Cl -3.75 0.00 0.00; Cu -5.42 1.87 0.00; Cu -5.42 0.00 1.87; Cu -5.42 -1.87 0.00; Cu -5.42 0.00 -1.87; Cu -1.71 1.84 0.00; Cu -1.71 0.00 1.84; Cu -1.71 -1.84 0.00; Cu -1.71 0.00 -1.84; Cu 1.78 1.78 0.00; Cu 1.78 0.00 1.78; Cu 1.78 -1.78 0.00; Cu 1.78 0.00 -1.78; Cu 0.02 1.79 1.79; Cu 0.02 -1.79 1.79; Cu 0.02 1.79 -1.79; Cu 0.02 -1.79 -1.79; Cu -3.55 1.85 1.85; Cu -3.55 -1.85 1.85; Cu -3.55 1.85 -1.85; Cu -3.55 -1.85 -1.85; Cu -7.15 0.00 0.00", "run_times": ["a reference's energy against its size, by r²SCAN in VASP (1 atoms): 138 s on 32 vCPUs (AMD EPYC).", "a reference's energy against its size, by PBEsol in VASP (1 atoms): 50 s on 32 vCPUs (AMD EPYC).", "a reference's energy against its size, by RPBE in VASP (1 atoms): 55 s on 32 vCPUs (AMD EPYC).", "a relaxation by r²SCAN at the quick settings, in VASP, 10 runs (108 to 109 atoms): 539 to 4,954 s each on 32 vCPUs (AMD EPYC, Intel Xeon).", "the strained host, for its stiffness, by r²SCAN in VASP, 6 runs (1 atoms): 391 to 592 s each on 32 vCPUs (AMD EPYC).", "tests of the perfect cell for a distortion and a moment, by r²SCAN in VASP (108 atoms): 4,659 s on 32 vCPUs (AMD EPYC).", "a single point by r²SCAN at the final settings, and on a denser mesh with its density held, in VASP, 8 runs (108 to 109 atoms): 1,331 to 10,173 s each on 32 vCPUs (AMD EPYC, Intel Xeon).", "a search with the learned potential PET-MAD, 5 runs: 33 to 217 s each on 8 vCPUs (AMD EPYC, Intel Xeon).", "a single point by PBEsol at the final settings, in VASP, 6 runs (108 atoms): 366 to 2,654 s each on 32 vCPUs (AMD EPYC, Intel Xeon).", "a single point by RPBE at the final settings, in VASP, 6 runs (108 atoms): 449 to 2,351 s each on 32 vCPUs (AMD EPYC, Intel Xeon)."]}